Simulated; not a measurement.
{"formula": "ErZnSn2", "space_group": "P4/nmm", "property": "Mössbauer parameters", "of": {"nucleus": "119Sn"}, "method": {"name": "r²SCAN", "program": "our DFT code", "known_error": "In our tests its isomer shifts missed 27 measured ones by 0.12 mm/s on average, and its splittings were typically a quarter off, and too large for tin(II)."}, "notes": ["The parameters are for atoms at rest. Velocities are for the γ ray of 23.87 keV. The splitting has the sign of eQVzz, for the excited level's tabulated quadrupole moment Q of −132 mb (Stone, IAEA, INDC(NDS)-0833, 2021). A site's number counts its element's sites in the structure's order.", "The isomer shift is against CaSnO₃ or SnO₂, from the density at the nucleus by a straight line that is fitted to the measured shifts of 27 sites. How well it ranks similar crystals hasn't been tested. Any hyperfine field from the 4f moments of Er is left out.", "Spin–orbit coupling is left out, which can move the gradients at and beside Sn. In our tests it moved some heavy elements' by next to nothing, and Bi's in Bi₂Se₃ by over half.", "The remaining notes are on the crystal's structure and ground state.", "Er is calculated as trivalent, with its 4f electrons held in the core, so their moment and levels are left out. Its PAW file is pslibrary's, regenerated with an added f projector that was set by agreement with VASP.", "r²SCAN puts grey tin, the reference for Sn, about 0.1 eV per atom too far below white tin, the metal (against the real difference in Mehl et al., arXiv:2010.07168). So a metal's formation energy can be about 0.1 eV too high for each Sn atom, as our fit to measured intermetallics also finds, with a wide scatter. That changes its energy above the hull only where elemental Sn is a competing phase.", "The ground state's values with spin–orbit coupling are our DFT code's without it, plus the changes that VASP finds in r²SCAN, since our DFT code can't add it with our PAW files that hold 4f electrons in the core."], "structure": {"origin_choice": 2, "cell": {"a": 4.309, "c": 9.774}, "sites": [["Er", "2c", 0.25, 0.25, 0.2494], ["Zn", "2a", 0.75, 0.25, 0], ["Sn", "2b", 0.75, 0.25, 0.5], ["Sn", "2c", 0.25, 0.25, 0.819]], "relaxed_in": "r²SCAN", "starting_structure": "a calculated one from the Open Quantum Materials Database"}, "values": {"sites": {"Sn1": {"isomer_shift_mm_per_s": 2.14, "quadrupole_splitting_mm_per_s": 1.34, "Vzz_1e21_V_per_m2": -16.2, "asymmetry": 0, "Vzz_axis": "along c"}, "Sn2": {"isomer_shift_mm_per_s": 2.1, "quadrupole_splitting_mm_per_s": -1.42, "Vzz_1e21_V_per_m2": 17.2, "asymmetry": 0, "Vzz_axis": "along c"}}, "mean_isomer_shift_mm_per_s": 2.12}, "ground_state": {"method": "r²SCAN", "program": "our DFT code", "energy_above_hull_meV_per_atom": 31, "magnetic_order_without_4f_moments": "none"}, "notes_on_the_results": {"notes": ["By Löwdin's projections, Sn1's valence shell holds 1.42 s and 2.69 p electrons, of which the p orbital along the axis of Vzz holds 1.06 electrons, and the two across it 0.81 each on average; Sn2's valence shell holds 1.50 s and 3.29 p electrons, of which the p orbital along the axis of Vzz holds 1.00 electrons, and the two across it 1.14 each on average. These counts move charge from anions to cations, so they compare only between sites with like neighbours, and to about 0.03 electron. In our tests such counts followed large changes of a gradient, but not always those of about 10%. In a few test crystals an s electron was worth about +3.6 mm/s of shift, and a p electron −0.4."]}, "run_times": {"this_property": ["Our DFT code, r²SCAN single point with electric field gradients (8 atoms, 2,250 k-points): 17 s on 16 vCPUs (AMD EPYC).", "Our DFT code, r²SCAN single point with electric field gradients (8 atoms, 1,024 k-points): 25 s on 4 vCPUs (AMD EPYC).", "Our DFT code, r²SCAN single point (8 atoms, 486 k-points): 23 s on 4 vCPUs (AMD EPYC).", "Together these used 7.7 vCPU-minutes."]}}